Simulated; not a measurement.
{"formula": "SrAg2GeO4", "space_group": "I222", "property": "relaxed structure and formation energy", "method": {"name": "r²SCAN", "program": "dft", "known_error": "On oxides and halides in our tests, it missed measured formation enthalpies by 0.07 eV per atom and volumes by 1% on average. Its competing phases and elements may have used any of our builds. Put on one zero, their energies agreed within 0.13 meV per atom in nine of ten, but about one magnetic run in fifty ended in another state."}, "notes": ["A learned potential took the relaxation's first steps, and DFT finished it. No distortion of lower symmetry was looked for, except any that an order of spins or orbitals brings, so the crystal may be unstable against one.", "The hull is built from a list of measured and predicted phases of these elements, in the same method. Most of those were relaxed by a learned potential and then loosely by DFT, which in a few left the potential's cell as it was.", "In our tests the cohesive energies of 22 transition metals missed by 0.4 eV per atom on average, and a compound carries its elements' errors in proportion.", "Our list of phases has no other structure of this formula, so none was compared.", "r²SCAN puts Cu's and Ag's filled d levels too high, so such a compound's gap is typically 0.8 to 1.5 eV too narrow, and can close."], "caution": "Some of these results are doubtful; see the notes after them.", "values": {"formation_energy_eV_per_atom": -1.55, "energy_above_hull_meV_per_atom": 81, "cohesive_energy_eV_per_atom": 4.4, "band_gap_eV": 0.15, "gap_is_direct": false, "least_direct_gap_eV": 1.31, "density_g_per_cm3": 6.22, "volume_Å3_per_atom": 14.67, "magnetic_order": "none", "dimensions_of_bonding": 3, "is_polar": false, "nearest_neighbours_Å": {"Ge–O": 1.77, "Ag–O": 2.26, "Sr–O": 2.63}, "neighbours": {"Ag": "4 O (2 at 2.26 and 2 at 2.37 Å) and 1 Ag at 2.91 Å [AgO₄, with angles of 93, 94, 143 and 159°]", "Sr": "8 O (4 at 2.63 and 4 at 3.01 Å) [SrO₈ triangular dodecahedron]", "Ge": "4 O at 1.77 Å [GeO₄ tetrahedron]", "O": "1 Ge at 1.77 Å, 2 Ag at 2.26 and 2.37 Å and 2 Sr at 2.63 and 3.01 Å"}, "shortest_distances_of_other_pairs_Å": {"Sr–Ge": 3.26, "Ag–Ge": 3.32, "Ag–Sr": 3.35}, "lowest_mixture_of_other_formulas": [{"formula": "SrGeO3", "space_group": "P-1", "share_of_atoms": 0.625, "formation_energy_eV_per_atom": -2.521, "structure_is_from": "the Materials Project"}, {"formula": "Ag2O", "space_group": "Pn-3m", "share_of_atoms": 0.375, "formation_energy_eV_per_atom": -0.148, "structure_is_from": "the Materials Project"}], "energy_above_that_mixture_meV_per_atom": 81}, "structure": {"cell": {"a": 5.976, "b": 6.028, "c": 6.516}, "sites": [["Ag", "4i", 0, 0, 0.2768], ["Sr", "2b", 0.5, 0, 0], ["Ge", "2d", 0, 0.5, 0], ["O", "8k", 0.1687, 0.3333, 0.1612]], "relaxed_in": "r²SCAN", "before_relaxation": {"source": "a calculated one from the Alexandria database", "space_group": "I222", "cell": {"a": 6.053, "b": 6.149, "c": 6.597}, "sites": [["Ag", "4i", 0, 0, 0.2777], ["Sr", "2b", 0.5, 0, 0], ["Ge", "2d", 0, 0.5, 0], ["O", "8k", 0.168, 0.3358, 0.1637]]}}, "notes_on_the_results": {"notes": ["With a gap as narrow as this crystal's, r²SCAN can put the wrong valley lowest, as it does in Ge.", "In a separate calculation of its elastic constants at 0 K, a strain lowered the structure's energy, so it came out mechanically unstable. These values are for it undistorted.", "Through its 4 O, Ag shares edges with 4 Sr, and corners with 4 Ag (Ag–O–Ag 134°) and 4 Ge. Through its 8 O, Sr shares edges with 8 Ag and 2 Ge, and corners with 8 Sr and 4 Ge. Through its 4 O, Ge shares edges with 2 Sr, and corners with 8 Ag and 4 Sr.", "The formation energy is relative to fcc Ag, fcc Sr (ferromagnetic in r²SCAN, unlike the real metal; the moments lower that metal by about 8 meV per Sr atom), diamond Ge and O₂ molecules.", "No lower state came from starting with parallel or opposed spins.", "The band gap is indirect, from the zone-boundary point k = (0, 0, 1) to Γ. The least direct gap lies at a point near k = (0, 0, 0.13). Here k is in the reciprocal axes of the conventional cell."]}, "run_times": {"relaxation_and_ground_state": ["The learned potential PET-MAD, first guess at the structure, which DFT may not use (8 atoms): 11 s on 4 vCPUs (AMD EPYC).", "r²SCAN single point, 6 runs (8 atoms): from 7 s (108 k-points, light settings) to 17 s (360 k-points) on 4 vCPUs (AMD EPYC), summing to 71 s.", "r²SCAN relaxation (8 atoms, 192 k-points, 5 steps): 18 s on 4 vCPUs (AMD EPYC).", "r²SCAN single point with band energies, 3 runs (8 atoms, 192 k-points): from 10 s (bands at 16 k-points) to 33 s (bands at 177 k-points) on 4 vCPUs (AMD EPYC), summing to 55 s.", "Together these used 10 vCPU-minutes."]}}